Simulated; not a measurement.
{"series": "Mo(C6H6)(CO)3* → Mo(C6H6)(CO)2* + CO* (C6H6 is benzene, C6H6) on Mo(110)", "what_changes": "the layer that covers the face", "about": "These values are gathered from the members' own records, and the series may have further members that aren't given here. A pair of members is compared in the methods that have both. The methods disagree on it if two put it in opposite orders, each by more than any stated margin, and it's otherwise too close to tell if one is within that margin. Signs are counted likewise. A percentage is null where the mean size is within the margin. Agreement between methods doesn't show that they're right.", "quantities": [{"quantity": "the top above the free molecule, in eV", "methods_and_checks": ["Plane-wave PAW DFT. rev-vdW-DF2 made the structures and vibrations, from starts that learned potentials proposed, and r²SCAN+rVV10, optB88-vdW and RPBE are single points on those structures. optB88-vdW is close kin to rev-vdW-DF2, so their agreement shows little. RPBE has no dispersion, so it binds large fragments too weakly, to the slab and to each other. A star marks what is adsorbed. Energies are electronic, with no zero-point energy unless they say so. PET-MAD ran with D3 dispersion. A covered cell keeps its whole layer, and no barrier to getting through that is counted. Against 15 barriers of small molecules on Ru, Rh, Ir and NiAl, derived from measurements (three are those of functionals that match molecular beams, one of them RPBE), the mean absolute error was 0.41 eV (46% of the mean size) in rev-vdW-DF2, 0.50 (55%) in r²SCAN+rVV10, 0.35 (39%) in optB88-vdW and 0.16 (18%) in RPBE. On average rev-vdW-DF2 put the 7 from the gas 0.56 eV (77%) too low, the 5 splittings on the surface 0.29 eV (31%) too low and the 3 recombinations 0.28 eV (22%) too high. In rev-vdW-DF2, 29 differences between them of over 0.2 eV (0.87 on average) were 58% off, and 86% had the right sign. So rev-vdW-DF2 missed our pass mark (0.2 eV and 25%, with differences under 50% off and 85% right in sign). RPBE met it. Trends between faces are barely tested. No measured case had a halogen, a precursor or a large ligand, or was on Mo or a silicide. That check is of clean faces. Among spectators only two values were checked, water's binding among O on Ru and CO's barrier to burning among O on Rh (with 0.44 of a layer, against the measured 0.5), and the mean absolute error was 0.18 eV (20% of the mean size) in rev-vdW-DF2, 0.33 (37%) in r²SCAN+rVV10, 0.18 (21%) in optB88-vdW and 0.27 (30%) in RPBE. These are too few for a pass."], "members": [{"member": "none", "rev-vdW-DF2": -4.84, "r²SCAN+rVV10": -5.37, "optB88-vdW": -4.57, "RPBE": -2.12}, {"member": "C6H6*, 3 in the cell, or 1.7 a nm² (C6H6 is benzene, C6H6)", "note": "Its own record lists doubts.", "rev-vdW-DF2": -4.7, "r²SCAN+rVV10": -5.25, "optB88-vdW": -4.5, "RPBE": -1.56}, {"member": "CO*, 16 in the cell, or 9.1 a nm²", "note": "Its own record lists doubts.", "rev-vdW-DF2": -3.01, "r²SCAN+rVV10": -3.5, "optB88-vdW": -2.74, "RPBE": 0.9}, {"member": "NH*, 16 in the cell, or 9.1 a nm²", "note": "Its own record lists doubts. ", "r²SCAN+rVV10": -3.0, "optB88-vdW": -2.29, "RPBE": 0.61}, {"member": "H*, 20 in the cell, or 11.4 a nm²", "note": "On the lowest proposed path DFT couldn't converge this step's saddle, so the barrier is only an estimate, which may be too high or too low. Its own record lists doubts.", "rev-vdW-DF2": -3.68, "r²SCAN+rVV10": -4.2, "optB88-vdW": -3.42, "RPBE": -0.89}, {"member": "O*, 20 in the cell, or 11.4 a nm²", "note": "Its own record lists doubts. ", "rev-vdW-DF2": -1.6, "r²SCAN+rVV10": -2.14, "optB88-vdW": -1.37, "RPBE": 1.67}]}]}